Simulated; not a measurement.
{"formula": "Al2O3", "space_group": "Pbcn", "property": "point defect", "of": {"defect": "interstitial Al"}, "method": {"name": "HSE06 supercell at one k-point, with the atoms held where r²SCAN left them after a search in PBEsol, and corrected for its size", "program": "VASP 6.6.1, with our DFT code for the band gap and the permittivities, and pydefect 0.10.1 for the correction", "known_error": "This sort of defect wasn't checked systematically, but donors' levels deeper than 0.1 eV were 0.3 eV from measured ones on average, and anion vacancies' 0.5 eV."}, "notes": ["Charges from +3 to +1 were calculated, in a supercell of 80 atoms whose images lie 9.6 Å apart. There, at one mean-value k-point, away from Γ, VASP relaxed ten defect structures with PBEsol, and then, with r²SCAN, the best at each charge that the defect held. A relaxation stops, often at its first step in the second functional, once it is predicted to gain under 4 meV more in the first or 8 meV in the second, and that gain is counted. One that runs out of steps may have up to 50 meV left. The size correction (after Kumagai and Oba) uses a static permittivity of 9.9 to 13.8 by axis.", "Each charge's spin was chosen at a k-point that splits degenerate levels, and in PBEsol unless another came close there, so a higher one may be the true one. Only its likeliest places were calculated, so a lower one may have been missed. Only the nearest neighbours are listed, so longer bonds may be left out.", "The remaining notes are on the crystal's structure and ground state.", "The gap in r²SCAN is typically 20 to 30% too narrow, by our tests."], "caution": "Some of these results are doubtful; see the notes after them.", "structure": {"cell": {"a": 7.018, "b": 4.798, "c": 4.939}, "sites": [["Al", "8d", 0.1093, 0.2479, 0.031], ["O", "4c", 0, 0.9501, 0.25], ["O", "8d", 0.1541, 0.393, 0.3981]], "relaxed_in": "r²SCAN", "starting_structure": "a calculated one from the Materials Project"}, "values": {"host_band_gap_eV": 7.49, "stable_charges": [3, 2, 1, 0], "further_charges_may_be_stable": true, "transition_levels": [{"charges": "+3/+2", "above_valence_band_eV": 4.75, "below_conduction_band_eV": 2.74}, {"charges": "+2/+1", "above_valence_band_eV": 5.45, "below_conduction_band_eV": 2.04}, {"charges": "+1/0", "above_valence_band_eV": 7.45, "below_conduction_band_eV": 0.04, "kind": "shallow donor"}]}, "ground_state": {"method": "r²SCAN", "program": "our DFT code", "energy_above_hull_meV_per_atom": 101, "magnetic_order": "none"}, "notes_on_the_results": {"notes": ["VASP then ran HSE06 on three of the defect's structures and on the perfect cell, with the atoms held. Those are the states that were stable in r²SCAN or might become so, and the hybrid hasn't tested any other charge. The valence-band top is the perfect cell's highest level, moved by r²SCAN's step from its k-point to the true top, and the gap of 7.5 eV is HSE06's by our DFT code.", "As the Fermi level rises through the gap, the defect's charge goes from +3 to +2, then +1, then 0. (+3/+2) lies 4.75 eV above the valence-band top and 2.74 eV below the conduction-band bottom. (+2/+1) lies 5.45 eV above the valence-band top and 2.04 eV below the conduction-band bottom. (+1/0) is shallow: no supercell had that charge, and a hydrogen-like model with a calculated band mass of 0.38 free-electron masses binds it by roughly 0.039 eV. No negative state was found to be stable in the gap.", "Counting from the valence-band top, the study from r²SCAN's energies, in the same gap, has (+3/+2) at 4.77 eV; (+2/+1) at 5.70 eV; (+1/0) shallow, about 0.039 eV from the conduction-band bottom by a hydrogen-like model.", "At a charge of +3, it has 5 O at 1.68 to 1.90 Å, and 2 Al atoms have moved 0.8 to 1.0 Å away from it. At a charge of +2, with one unpaired electron and 62% of the atoms' spin on two Al and one O, it has 5 O at 1.72 to 2.03 Å, and one Al atom has moved 1.1 Å away from it. At a charge of +1, it has 3 O at 1.76 to 1.88 Å, and one Al atom has moved 1.1 Å away from it.", "No run was made at a charge of 0, so a deeper state there isn't ruled out. No run was made at a negative charge, since the search stops where PBEsol shows no level of the defect's own for more electrons, so such a state isn't ruled out. No search was made for a distortion that traps its electron on the host's atoms, and one so light is taken to stay free.", "A shallow level's depth isn't the hybrid's own, since the model takes its mass and permittivity from the study in r²SCAN. HSE06 often makes so wide a gap too narrow, by a few tenths of an eV or, in the widest, by over 2 eV, so levels may lie further from one edge or both than is given, and one just inside the true gap may be missed.", "The remaining notes are on the crystal's structure and ground state.", "The crystal lies 101 meV per atom above another structure of this formula, a measured one (COD 2300448) in space group R-3c."]}, "run_times": {"this_property": ["Our DFT code, r²SCAN single point (20 atoms, 72 k-points): 9 s on 4 vCPUs (Intel Xeon Platinum 8375C).", "Our DFT code, HSE06 single point (20 atoms, 32 k-points): 9 s on 16 vCPUs (AMD EPYC).", "Our DFT code, r²SCAN single point with band energies (20 atoms, 96 k-points, bands at 4 k-points): 6 s on 16 vCPUs (AMD EPYC).", "Our DFT code, r²SCAN DFPT Γ-point phonons, permittivity and Born charges with their ground state (20 atoms, 72 k-points, further k-points of its own for the field's response): 20 s on 16 vCPUs (AMD EPYC).", "pydefect, finite-size charge corrections, 16 runs: 2 to 3 s each on 4 vCPUs (AMD EPYC), summing to 43 s.", "Its runs, timed or not, include those on the perfect crystal, and the semilocal search for the defect's structures."]}}